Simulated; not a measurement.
{"formula": "Y2NiPt3Ga4", "space_group": "P-4m2", "property": "orbital make-up of the electronic states", "method": {"name": "r²SCAN, with Löwdin's projections of the states", "program": "our DFT code", "known_error": "In our tests on 61 crystals, our DFT code and VASP agreed within 0.05 eV on a centre and 1 point on a share nine times in ten, but another choice of orbitals often changes a share by 10 to 60% of itself, and typically moves a centre by 0.1 eV, or by 0.3 for an early metal's d and 0.7 for a metal's p."}, "notes": ["Our DFT code projects the states on free atoms' orbitals, made orthogonal by Löwdin's method, and our own script averages over energy, so counts and shares are approximate.", "A shell's centre is the mean energy of the middle 80% of its filled states, over all its element's atoms, and its marks are the means around their 10% and 90% points. Its count includes its share of the bonds, so a formally empty shell has one too.", "Energies are from the Fermi level, and states are counted down to −12 eV, or −17 for Y 4d, Ga 4s and Ga 4p. A shell may have gaps between its marks, so its centre is a mean and needn't be a level. Weight in a distant band can pull a mark far out, and the centre too.", "Densities of states are of both spins, and are converged to about 5%, except beside narrow peaks and in dips. Those at the Fermi level are averaged over about 0.1 eV, so beside a steep edge they take in its tail.", "The rest of the states lies in shells that aren't named, such as most elements' outer s, or in no orbital, as between the atoms. Most metals' empty p shells aren't projected on, so their neighbours' counts and shares take in part of that weight.", "The d shell of Y is wide enough to take in part of the neighbours' states, so its weight in the filled states and at the Fermi level can be too high.", "These states are calculated without spin–orbit coupling, which would split Pt 5d.", "The remaining notes are on the crystal's structure and ground state.", "r²SCAN can give a metal moments that are too large, or that the real one lacks, and can choose the wrong order."], "caution": "The crystal's structure or ground state is in some doubt; see the notes after the results.", "structure": {"cell": {"a": 4.082, "c": 10.71}, "sites": [["Y", "2g", 0, 0.5, 0.2472], ["Ni", "1a", 0, 0, 0], ["Pt", "1b", 0.5, 0.5, 0], ["Pt", "2g", 0, 0.5, 0.6424], ["Ga", "1c", 0.5, 0.5, 0.5], ["Ga", "1d", 0, 0, 0.5], ["Ga", "2g", 0, 0.5, 0.8728]], "relaxed_in": "r²SCAN", "starting_structure": "a calculated one from the Alexandria database"}, "values": {"filled_shells": {"Y 4d": {"electrons_per_atom": 1.9, "centre_eV": -2.78, "lower_mark_eV": -7.0, "upper_mark_eV": -0.3}, "Ni 3d": {"electrons_per_atom": 8.8, "centre_eV": -1.91, "lower_mark_eV": -3.2, "upper_mark_eV": -1.1}, "Pt 5d": {"electrons_per_atom": 9.0, "centre_eV": -3.85, "lower_mark_eV": -5.4, "upper_mark_eV": -2.2}, "Ga 4s": {"electrons_per_atom": 1.2, "centre_eV": -7.08, "lower_mark_eV": -9.5, "upper_mark_eV": -1.8}, "Ga 4p": {"electrons_per_atom": 2.3, "centre_eV": -3.47, "lower_mark_eV": -7.1, "upper_mark_eV": -0.5}}, "states_at_the_fermi_level_per_eV_per_atom": 0.53, "mean_states_per_eV_per_atom_in_ranges_from_the_fermi_level": {"−1.5 to 0 eV": 0.55, "−0.3 to 0 eV": 0.56, "0 to 0.3 eV": 0.5, "0 to 1.5 eV": 0.45}, "shares_at_the_fermi_level_percent": {"Ga 4p": 38, "Y 4d": 29, "Pt 5d": 15, "Ni 3d": 8, "Ga 4s": 3, "the rest": 7}, "states_at_the_fermi_level_per_eV_per_atom_of_its_element": {"Y 4d": 0.77, "Ni 3d": 0.45, "Pt 5d": 0.27, "Ga 4s": 0.038, "Ga 4p": 0.5}}, "ground_state": {"method": "r²SCAN", "program": "our DFT code", "energy_above_hull_meV_per_atom": 35, "magnetic_order": "antiferromagnetic", "kind_of_order_is_decided_in_this_method": false}, "notes_on_the_results": {"notes": ["Within 1.5 eV of the Fermi level the density of states, per eV and atom and averaged over about 0.1 eV, is highest (1.05) at the lower end of that range. Within 1.5 eV of the Fermi level it is lowest (0.29) at +1.35 eV.", "The remaining notes are on the crystal's structure and ground state.", "The magnetic order is undecided, since the lowest states are too close to rank with confidence."]}, "run_times": {"this_property": ["Our DFT code, r²SCAN single point with density of states (20 atoms, 144 k-points, 864-point k-mesh for the density of states, spin-polarised): 3.4 min on 16 vCPUs (AMD EPYC)."]}}